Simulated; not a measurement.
{"formula": "CaCu3Mn2Ru2O12", "space_group": "C2/m", "property": "magnetic ground state among collinear orders", "method": {"name": "r²SCAN+U (U = 3 eV on Cu and 1.7 eV on Mn)", "program": "dft", "known_error": "On oxides and halides with a U in our tests, it told rightly whether a magnet has a net moment or is an antiferromagnet in 158 of 184, missed measured ordered moments by 0.3 μB on average, and gave an order to 10 of 11 that really have none. Its competing phases and elements may have used any of our builds. Put on one zero, their energies agreed within 0.13 meV per atom in nine of ten, but about one magnetic run in fifty ended in another state."}, "notes": ["The moments are spins alone, and a site's is that within a sphere whose radius is about 0.4 of its atom's shortest bond. That holds only a third to three quarters of a 4d or 5d ion's spin.", "A label such as Cu1 counts that element's sites, in the structure's order.", "The polarisation is averaged over about 0.1 eV."], "caution": "Some of these results are doubtful; see the notes after them.", "structure": {"cell": {"a": 10.422, "b": 7.352, "c": 7.341, "beta": 134.32}, "sites": [["Ca", "2a", 0, 0, 0], ["Cu", "2b", 0, 0.5, 0], ["Cu", "2c", 0, 0, 0.5], ["Cu", "2d", 0, 0.5, 0.5], ["Mn", "4f", 0.25, 0.25, 0.5], ["Ru", "4e", 0.25, 0.25, 0], ["O", "4i", 0.1789, 0, 0.4844], ["O", "4i", 0.1714, 0, 0.8697], ["O", "8j", 0.0059, 0.3066, 0.829], ["O", "8j", 0.1958, 0.3236, 0.6966]], "relaxed_in": "r²SCAN+U (U = 3 eV on Cu and 1.7 eV on Mn)", "starting_structure": "a calculated one from the Materials Project"}, "values": {"magnetic_order": "ferrimagnetic", "kind_of_order_is_decided_in_this_method": true, "net_moment_μB_per_formula_unit": 5.0, "magnetisation_T": 0.29, "site_moments_μB": {"Cu1": 0.58, "Cu2": 0.61, "Cu3": 0.62, "Mn": 3.24, "Ru": -1.25, "O2": -0.07, "O3": -0.08, "O4": -0.07}, "spin_polarisation_at_fermi_level_percent": 100, "whole_band_gap_of_the_insulating_spin_eV": 1.21, "list_of_orders": [{"order": "the ground state's order (spins opposed in none of the Mn–Mn pairs at 3.64 Å, all of the Mn–Ru pairs at 3.65 Å, all at 3.86 Å and none of the Mn–Mn pairs at 5.28 Å)", "energy_meV_per_magnetic_atom": -29}, {"order": "spins opposed in all of the Mn–Mn pairs at 3.64 Å, half of the Mn–Ru pairs at 3.65 Å, half at 3.86 Å and all of the Mn–Mn pairs at 5.28 Å", "energy_meV_per_magnetic_atom": -14.0}, {"order": "spins opposed in none of the Mn–Mn pairs at 3.64 Å, half of the Mn–Ru pairs at 3.65 Å, half at 3.86 Å and none of the Mn–Mn pairs at 5.28 Å", "energy_meV_per_magnetic_atom": -8.2}, {"order": "parallel spins on Mn and Ru with Cu1, Cu2 and Cu3 opposed", "energy_meV_per_magnetic_atom": 0}]}, "ground_state": {"method": "r²SCAN+U", "program": "dft", "energy_above_hull_meV_per_atom": 16}, "notes_on_the_results": {"notes": ["By their coarse meshes of k-points, the list's energies can be several meV off.", "Spins are opposed in all of the Cu1–Ru pairs at 3.19 Å and in none of the Cu2–Mn pairs at 3.19 Å. The pairs that O bridges at over 140° are Mn–O–Mn at 3.68 Å (140°), all parallel.", "This is the lowest state found from 45 collinear starts. The list's distances and energies, per Cu or Mn or Ru atom, are from rougher runs with fewer k-points, on the structure relaxed from parallel spins. With the two compared states relaxed and with the full k-points, this state lies 37 meV per Cu or Mn or Ru atom below the state whose large Mn and Ru spins are parallel. The list leaves out further states, from +1.0 up.", "The electrons with a U may settle in several states, and this is the lowest that a search found in this cell.", "It is a half-metal, with its gap in the minority spin.", "The crystal comes out as a metal with its U, which suits insulators: a U favours moments, and an order of charges or orbitals that would open a gap can be missed.", "The ground state leaves out spin–orbit coupling, which is strong on Ru, and can change or remove the moments, and with them the order and any gap."]}}